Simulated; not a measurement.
{"formula": "SrLaCu2Sb2", "space_group": "P-3m1", "property": "relaxed structure and formation energy", "method": {"name": "r²SCAN+rVV10", "program": "dft"}, "notes": ["A learned potential took the relaxation's first steps, and DFT finished it. No distortion of lower symmetry was looked for, except any that an order of spins or orbitals brings, so the crystal may be unstable against one.", "The values with spin–orbit coupling rest on a further run, with no atom moved. All the others leave it out.", "The hull is built from a list of measured and predicted phases of these elements, in the same method. Most of those were relaxed by a learned potential and then loosely by DFT, which in a few left the potential's cell as it was.", "In our tests the cohesive energies of 22 transition metals missed by 0.4 eV per atom on average, and a compound carries its elements' errors in proportion.", "The states at the Fermi level are averaged over about 0.1 eV.", "Our list of phases has no other structure of this formula, so none was compared."], "structure": {"cell": {"a": 4.429, "c": 8.866}, "sites": [["Sr", "1a", 0, 0, 0], ["La", "1b", 0, 0, 0.5], ["Cu", "2d", "1/3", "2/3", 0.278], ["Sb", "2d", "1/3", "2/3", 0.7481]], "relaxed_in": "r²SCAN+rVV10", "before_relaxation": {"source": "a calculated one from the Alexandria database", "space_group": "P-3m1", "cell": {"a": 4.487, "c": 8.857}, "sites": [["Sr", "1a", 0, 0, 0], ["La", "1b", 0, 0, 0.5], ["Cu", "2d", "1/3", "2/3", 0.2786], ["Sb", "2d", "1/3", "2/3", 0.7462]]}}, "values": {"formation_energy_eV_per_atom": -0.873, "energy_above_hull_meV_per_atom": 49, "cohesive_energy_eV_per_atom": 4.21, "band_gap_eV": 0.0, "states_at_fermi_level_per_eV_per_atom": 0.37, "unenhanced_sommerfeld_coefficient_mJ_per_K2_per_mol_of_atoms": 0.88, "density_g_per_cm3": 6.58, "volume_Å3_per_atom": 25.1, "magnetic_order": "none", "formation_energy_with_spin_orbit_eV_per_atom": -0.873, "band_gap_with_spin_orbit_eV": 0.0, "states_at_fermi_level_with_spin_orbit_per_eV_per_atom": 0.38, "dimensions_of_bonding": 3, "is_polar": false, "nearest_neighbours_Å": {"Cu–Sb": 2.57, "La–Cu": 3.23, "Sr–Sb": 3.4}, "neighbours": {"Sr": "6 Sb at 3.40 Å and 6 Cu at 3.55 Å", "La": "6 Cu at 3.23 Å and 6 Sb at 3.37 Å", "Cu": "3 Sb at 2.57 Å, 3 La at 3.23 Å and 3 Sr at 3.55 Å", "Sb": "3 Cu at 2.57 Å, 3 La at 3.37 Å and 3 Sr at 3.40 Å"}, "lowest_mixture_of_other_formulas": [{"formula": "SrCuSb", "space_group": "P6_3/mmc", "share_of_atoms": 0.5, "formation_energy_eV_per_atom": -0.83, "structure_is_from": "the Materials Project"}, {"formula": "LaSb", "space_group": "Fm-3m", "share_of_atoms": 0.333, "formation_energy_eV_per_atom": -1.52, "structure_is_from": "the Materials Project"}, {"formula": "Cu", "share_of_atoms": 0.167}], "energy_above_that_mixture_meV_per_atom": 49}, "notes_on_the_results": {"notes": ["The formation energy is relative to fcc Sr (ferromagnetic in r²SCAN+rVV10, unlike the real metal; the moments lower that metal by about 8 meV per Sr atom), double hcp La, fcc Cu and rhombohedral Sb.", "No lower state came from starting with parallel or opposed spins."], "on_the_method": {"known_error": "On compounds with a large volume per atom in our tests, it missed measured formation enthalpies by 0.06 eV per atom and volumes by 1.7% on average. Its competing phases and elements may have used any of our builds. Put on one zero, their energies agreed within 0.13 meV per atom in nine of ten, but about one magnetic run in fifty ended in another state."}}, "run_times": {"relaxation_and_ground_state": ["The learned potential PET-MAD, first guess at the structure, which DFT may not use (6 atoms): 10 s on 4 vCPUs (Intel Xeon).", "r²SCAN+rVV10 single point, 7 runs (6 atoms): from 7 s (243 k-points, light settings) to 14 s (726 k-points) on 4 vCPUs (AMD EPYC), summing to 71 s.", "r²SCAN+rVV10 single point, 3 runs (12 atoms, 128 k-points, spin-polarised, light settings): 13 to 17 s each on 16 vCPUs (AMD EPYC), summing to 47 s.", "r²SCAN+rVV10 relaxation (6 atoms, 375 k-points, 5 steps): 11 s on 16 vCPUs (AMD EPYC).", "r²SCAN+rVV10 single point with band energies (6 atoms, 375 k-points, bands at 208 k-points): 12 s on 16 vCPUs (AMD EPYC).", "r²SCAN+rVV10 single point with density of states (6 atoms, 196 k-points, 1,568-point k-mesh for the density of states): 8 s on 16 vCPUs (AMD EPYC).", "r²SCAN+rVV10+SOC single point with density of states (6 atoms, 196 k-points, 1,568-point k-mesh for the density of states): 13 s on 16 vCPUs (AMD EPYC).", "Together these used 30 vCPU-minutes."]}}